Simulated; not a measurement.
{"formula": "C12H14N4O5", "space_group": "P-1", "property": "orbital make-up of the electronic states", "method": {"name": "r²SCAN+rVV10, with Löwdin's projections of the states", "program": "our DFT code", "known_error": "In our tests on 61 crystals, our DFT code and VASP agreed within 0.05 eV on a centre and 1 point on a share nine times in ten, but another choice of orbitals often changes a share by 10 to 60% of itself, and typically moves a centre by 0.1 eV, or by 0.3 for an early metal's d and 0.7 for a metal's p."}, "notes": ["Our DFT code projects the states on free atoms' orbitals, made orthogonal by Löwdin's method, and our own script averages over energy, so counts and shares are approximate.", "A shell's centre is the mean energy of the middle 80% of its filled states, over all its element's atoms, and its marks are the means around their 10% and 90% points. Its count includes its share of the bonds, so a formally empty shell has one too.", "Energies are from the valence-band top, and states are counted down to −12 eV. A shell may have gaps between its marks, so its centre is a mean and needn't be a level. Weight in a distant band can pull a mark far out, and the centre too.", "The shares of the highest filled and the lowest empty state are means over any states that are degenerate with them. Those within 0.3 eV can differ, since a flatter band nearby can outweigh that state.", "The rest of the states lies in shells that aren't named, such as most elements' outer s, or in no orbital, as between the atoms."], "caution": "Some of these results are doubtful; see the notes after them.", "structure": {"cell": {"a": 6.549, "b": 6.966, "c": 14.863, "alpha": 96.85, "beta": 98.2, "gamma": 105.76}, "sites": [["C", "2i", 0.1216, 0.0998, 0.1382], ["C", "2i", 0.188, 0.0292, 0.2984], ["C", "2i", 0.1923, 0.1714, 0.2396], ["C", "2i", 0.198, 0.4917, 0.7235], ["C", "2i", 0.1992, 0.5972, 0.6515], ["C", "2i", 0.2618, 0.5948, 0.8158], ["C", "2i", 0.2629, 0.8099, 0.6662], ["C", "2i", 0.2705, 0.9259, 0.5919], ["C", "2i", 0.2889, 0.2836, 0.4216], ["C", "2i", 0.3015, 0.4248, 0.3622], ["C", "2i", 0.325, 0.8076, 0.832], ["C", "2i", 0.3249, 0.9125, 0.7588], ["H", "2i", 0.0903, 0.1884, 0.0147], ["H", "2i", 0.1478, 0.8694, 0.2711], ["H", "2i", 0.1501, 0.3283, 0.7104], ["H", "2i", 0.1477, 0.5162, 0.5814], ["H", "2i", 0.1957, 0.3388, 0.8732], ["H", "2i", 0.2071, 0.3884, 0.1076], ["H", "2i", 0.1973, 0.7427, 0.0897], ["H", "2i", 0.2223, 0.9249, 0.4621], ["H", "2i", 0.2883, 0.5617, 0.9525], ["H", "2i", 0.3229, 0.3263, 0.4959], ["H", "2i", 0.3509, 0.5855, 0.3891], ["H", "2i", 0.3725, 0.8905, 0.902], ["H", "2i", 0.3801, 0.1597, 0.7137], ["H", "2i", 0.4224, 0.7256, 0.1239], ["O", "2i", 0.0398, 0.914, 0.1094], ["O", "2i", 0.2101, 0.8235, 0.5072], ["O", "2i", 0.2931, 0.6614, 0.0775], ["O", "2i", 0.3321, 0.1153, 0.6062], ["O", "2i", 0.3841, 0.1164, 0.7763], ["N", "2i", 0.1474, 0.237, 0.0836], ["N", "2i", 0.2352, 0.086, 0.3894], ["N", "2i", 0.2533, 0.3694, 0.2711], ["N", "2i", 0.2639, 0.4902, 0.8864]], "relaxed_in": "r²SCAN+rVV10", "starting_structure": "a measured one from the Crystallography Open Database"}, "values": {"filled_shells": {"C 2p": {"electrons_per_atom": 2.5, "centre_eV": -5.65, "lower_mark_eV": -9.7, "upper_mark_eV": -1.5}, "H 1s": {"electrons_per_atom": 0.5, "centre_eV": -7.18, "lower_mark_eV": -10.3, "upper_mark_eV": -4.1}, "O 2p": {"electrons_per_atom": 4.8, "centre_eV": -4.64, "lower_mark_eV": -8.8, "upper_mark_eV": -1.8}, "N 2p": {"electrons_per_atom": 3.7, "centre_eV": -5.29, "lower_mark_eV": -9.6, "upper_mark_eV": -1.4}}, "shares_within_0.3_eV_of_the_valence_band_top_percent": {"C 2p": 56, "N 2p": 34, "O 2p": 7, "the rest": 2}, "shares_within_0.3_eV_of_the_conduction_band_bottom_percent": {"N 2p": 48, "C 2p": 43, "O 2p": 6, "the rest": 4}, "shares_of_the_highest_filled_state_percent": {"C 2p": 56, "N 2p": 35, "O 2p": 7, "the rest": 1}, "shares_of_the_lowest_empty_state_percent": {"N 2p": 47, "C 2p": 43, "O 2p": 5, "H 1s": 1, "the rest": 4}}, "ground_state": {"method": "r²SCAN+rVV10", "program": "our DFT code", "energy_above_hull_meV_per_atom": 176, "magnetic_order": "none"}, "notes_on_the_results": {"notes": ["What a shell has below the lowest energy that is counted, as in the 2s bands of N, O and F, is left out, so its count can be short. That limit may run through a band here, so the marks and centres of H 1s may depend on it.", "The remaining notes are on the crystal's structure and ground state.", "Its volume ends 6% smaller than in the measured structure from which it began. The calculation leaves out thermal and zero-point expansion.", "In our tests on crystals of molecules, so narrow a gap in r²SCAN+rVV10 was typically 25 to 40% narrower than HSE06's, which may itself be too narrow."]}, "run_times": {"this_property": ["Our DFT code, r²SCAN+rVV10 single point with density of states (70 atoms, 48 k-points, 324-point k-mesh for the density of states): 2.5 min on 16 vCPUs (AMD EPYC)."]}}